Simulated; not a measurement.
{"step": "H2O* + I* → HI* + OH*", "face": "HfSi(210)", "about": "Part of a network of reactions for the thermal atomic layer deposition of HfSi on itself. The slab was cut from the crystal at rev-vdW-DF2's lattice (a = 6.878, b = 3.778, c = 5.234 Å), and is 6.0 Å thick, with its lowest 42% of atoms held and Si outermost. In rev-vdW-DF2 it had the lowest surface energy of 39 endings of 9 low-index faces that aren't polar, each in its smallest cell, at chemical potentials midway between those of the film's equilibria with its two neighbouring solids. In rev-vdW-DF2's tests of this slab with Cl, CO and an adatom, a finer k-mesh than the energies' moved an energy of adsorption by up to 0.004 eV (0.2%), a wider cell (where the site was the same) by 0.009 eV (0.5%), and more held layers by 0.07 eV (4.1%), where the percentages are of those energies' mean size.", "method": "Plane-wave PAW DFT in our DFT code. rev-vdW-DF2 made the structures and vibrations, from starts that learned potentials proposed, and r²SCAN+rVV10, optB88-vdW and RPBE are single points on those structures. optB88-vdW is close kin to rev-vdW-DF2, so their agreement shows little, and RPBE has no dispersion, so it binds large fragments too weakly. A star marks what is adsorbed. Each fragment is alone in its cell on a clean face, where a film that grows is crowded and rough. Energies are electronic, with no zero-point energy unless they say so. The slab is Hf24Si24, with its lowest 20 atoms held, in a cell of 1.07 nm² by 22.5 Å, with a dipole correction. Its k-mesh is 2×2 shifted for structures and 3×3 for energies, which are extrapolated from a Gaussian smearing of 0.2 eV. Each energy had a search for lower electronic states. rev-vdW-DF2's also tested for a magnet, and the other methods have spin only where it found one. Wavenumbers are with the slab held still, so by the reduced mass the stretch of a bond to one of its atoms is too low, by up to about half where that atom is much the lighter. Reactants and products are each at their lowest found, and apart, from runs that aren't among those timed here. Atoms count as bonded within 1.22 times the sum of their covalent radii plus 0.1 Å, and hollows of different stacking aren't told apart.", "search": "The learned potential PET-MAD began 18 scans and 40 guesses with the bonds half made, and refined the lowest, which it also tried at 24 other places. Another learned potential climbed from 32 copies of the lowest tops. DFT tried 3 of the lowest paths, and a lower one may exist. Moves between sites and conformers are taken to be faster than the step. One calculator jumped between all these structures, which is the likely cause of any warning on its trajectory's energy.", "known_errors": ["Against 15 barriers of small molecules on Ru, Rh, Ir and NiAl, derived from measurements (three are those of functionals that match molecular beams, one of them RPBE), the mean absolute error was 0.41 eV (46% of the mean size) in rev-vdW-DF2, 0.50 (55%) in r²SCAN+rVV10, 0.35 (39%) in optB88-vdW and 0.16 (18%) in RPBE. On average rev-vdW-DF2 put the 7 from the gas 0.56 eV (77%) too low, the 5 splittings on the surface 0.29 eV (31%) too low and the 3 recombinations 0.28 eV (22%) too high. In rev-vdW-DF2, 29 differences between them of over 0.2 eV (0.87 on average) were 58% off, and 86% had the right sign. So rev-vdW-DF2 missed our pass mark (0.2 eV and 25%, with differences under 50% off and 85% right in sign). RPBE met it. Trends between faces are barely tested. No measured case had a halogen, a precursor or a large ligand, or was on Mo or a silicide.", "A random 162 steps were searched again on PET-MAD alone, about three times as hard and from another seed. In rev-vdW-DF2 its top was over 0.1 eV lower (about 14% of a typical barrier) in 24, and that much higher in 11. Only 10 of the lower ones were converged saddles that lead to the products, and those were at most 0.5 eV lower.", "As a test of the program alone, VASP made r²SCAN+rVV10 single points on the same structures for 1099 steps of smaller fragments without spin. Its barriers differed from our DFT code's by a mean 0.004 eV (0.6% of their mean size), and by at most 0.03."], "outcome": "The top is a saddle that was converged on DFT's forces, with a negative curvature along its mode. DFT relaxations from its two sides gave the structures before and after it. Those could stop at 0.05 eV/Å, so either may be a shelf and no true minimum.", "top_above_the_reactants_eV": {"rev-vdW-DF2": 0.97, "r²SCAN+rVV10": 1.13, "optB88-vdW": 0.96, "RPBE": 1.08, "range": "0.17 eV, 16% of their mean size (0.17 eV without RPBE)"}, "reaction_energy_eV": {"rev-vdW-DF2": 0.77, "r²SCAN+rVV10": 0.9, "optB88-vdW": 0.75, "RPBE": 0.79, "range": "0.15 eV, 19% of their mean size (0.15 eV without RPBE)", "signs": "agree"}, "rates": {"about": "By transition-state theory, at kT/h over the highest in free energy of the top and the two sides, with no tunnelling, diffusion or count of equivalent paths. Where two fragments meet, a constant is per site, and is to be multiplied by both coverages. The adsorbate's atoms vibrate harmonically on a rigid slab, with imaginary modes and those under 50 cm⁻¹ raised to that, which understates the entropy of what is loosely bound.", "°C": [200, 300, 400], "forward": {"rev-vdW-DF2_zero_point_change_to_the_top_eV": -0.17, "rev-vdW-DF2_prefactor_over_the_top_at_300_°C_per_s": "2.5e+12", "log10_rate_constant_per_s": {"rev-vdW-DF2": [3.9, 5.4, 6.5], "r²SCAN+rVV10": [2.2, 4.0, 5.3], "optB88-vdW": [4.0, 5.5, 6.6], "RPBE": [2.7, 4.4, 5.7], "range": [1.8, 1.5, 1.3], "range_without_RPBE": [1.8, 1.5, 1.3]}}, "backward": {"rev-vdW-DF2_zero_point_change_to_the_top_eV": -0.01, "rev-vdW-DF2_prefactor_over_the_top_at_300_°C_per_s": "1.3e+12", "log10_rate_constant_per_s": {"rev-vdW-DF2": [10.1, 10.5, 10.7], "r²SCAN+rVV10": [9.9, 10.3, 10.5], "optB88-vdW": [10.0, 10.4, 10.6], "RPBE": [9.2, 9.7, 10.1], "range": [0.9, 0.8, 0.6], "range_without_RPBE": [0.2, 0.2, 0.2]}}}, "in_rev-vdW-DF2": {"apart": {"H2O*": "O to 1 Hf", "I*": "I to 1 Hf", "HI*": "I to 1 Hf", "OH*": "O to 1 Hf"}, "along_the_path": {"before": {"eV_against_the_top_on_the_structures_mesh": -1.09, "parting_O1–H3_Å": 0.99, "forming_H3–I4_Å": 2.56, "bonded": "O to 1 Hf; I to 2 Hf"}, "top": {"eV_against_the_top_on_the_structures_mesh": 0.0, "parting_O1–H3_Å": 3.26, "forming_H3–I4_Å": 1.69, "bonded": "O to 1 Hf; I to 2 Hf"}, "after": {"eV_against_the_top_on_the_structures_mesh": -0.18, "parting_O1–H3_Å": 5.4, "forming_H3–I4_Å": 1.66, "bonded": "O to 1 Hf; I to 1 Hf"}}, "at_the_top": {"bonds_to_the_slab_Å": {"O1–Hf(s)": [1.95], "I4–Hf(s)": [3.1, 3.43]}, "own_bonds_Å": {"O1–H2": 0.97, "H3–I4": 1.69}, "bader_charge_e": -0.71, "bader_charges_e": {"O1": -1.19, "H2": 0.57, "H3": -0.09, "I4": 0.01}, "work_function_eV": {"clean": 4.4, "with_it": 4.08}, "d_band_centre_of_the_bonded_atoms_when_clean_eV": 1.4, "largest_move_of_a_slab_atom_Å": 0.37, "wavenumbers_cm-1": "26i 43 66 107 134 251 266 312 412 590 1793 3781", "structure_Å": "O1 0.00 0.00 1.87; H2 -0.54 -0.39 2.57; H3 -1.43 2.67 3.07; I4 -0.80 3.99 2.21; Hf(s) 0.01 0.10 -0.08; Hf(s) 0.65 3.42 -0.84; Hf(s) -2.34 4.77 -0.37"}}, "notes_on_the_results": {"doubts": ["The minimum just before the top, with the reactants side by side, lies 0.11 eV below them apart, so the barrier from there is that much higher."]}, "run_times": ["a search for a fragment's poses with the learned potential PET-MAD (51 atoms): 102 s on 16 vCPUs (AMD EPYC).", "a search for a step's saddles with the learned potential PET-MAD (52 atoms): 852 s on 16 vCPUs (AMD EPYC).", "rev-vdW-DF2 search for a saddle and its ends in our DFT code, with the learned potential PET-MAD choosing the steps (52 atoms): 829 s on 16 vCPUs (Intel Xeon).", "rev-vdW-DF2 relaxation of a slab in our DFT code (48 atoms): 69 s on 16 vCPUs (Intel Xeon).", "rev-vdW-DF2 single point on a slab in our DFT code, with a search for lower electronic states, 3 runs (48 to 52 atoms): 25 to 248 s each on 16 vCPUs (AMD EPYC, Intel Xeon).", "r²SCAN+rVV10 single point on a slab in our DFT code, with a search for lower electronic states, 2 runs (48 to 52 atoms): 90 to 102 s each on 16 vCPUs (AMD EPYC).", "optB88-vdW single point on a slab in our DFT code, with a search for lower electronic states, 2 runs (48 to 52 atoms): 50 to 85 s each on 16 vCPUs (AMD EPYC, Intel Xeon).", "RPBE single point on a slab in our DFT code, with a search for lower electronic states, 2 runs (48 to 52 atoms): 24 to 54 s each on 16 vCPUs (AMD EPYC, Intel Xeon).", "searches for saddles and their ends with a learned potential, and not DFT (52 atoms): 27 s on one shared H100.", "rev-vdW-DF2 force constants of an adsorbate by finite differences in our DFT code (52 atoms): 314 s on 16 vCPUs (AMD EPYC)."]}